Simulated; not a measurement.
{"formula": "AuRhF6", "space_group": "R-3", "property": "Mössbauer parameters", "of": {"nucleus": "197Au"}, "method": {"name": "r²SCAN", "program": "dft", "known_error": "Those of linear gold(I) were 11 to 38% too small, and those of square-planar gold(III) up to 1.9 mm/s off, most of all where the measured one is near zero. These runs use the DFT code's usual PAW data, as the ground state did."}, "notes": ["The hyperfine field rests on the calculated magnetic order, leaves out its orbital and dipolar parts, which can be as large, and isn't given as a value. It has hardly been tested at this nucleus, and may be several times off.", "Spin–orbit coupling is left out, which can move the gradients at and beside Au. In our tests it moved some heavy elements' by next to nothing, and Bi's in Bi₂Se₃ by over half.", "The gradients are those of the magnetic state, whose order, uneven filling of the orbitals or slight distortion can give a site a gradient or an asymmetry that the structure's symmetry forbids.", "The line was fitted to shifts from −1.47 to +2.45 mm/s, so one outside that range may be further off.", "The remaining notes are on the crystal's structure and ground state.", "The magnetic orders were compared without spin–orbit coupling, which is strong on Rh, and can change which is lowest.", "r²SCAN can choose the wrong magnetic order, or give one to a crystal that really has none."], "caution": "The crystal's structure or ground state is in some doubt; see the notes after the results.", "structure": {"cell": {"a": 5.013, "c": 14.342}, "sites": [["Au", "3a", 0, 0, 0], ["Rh", "3b", 0, 0, 0.5], ["F", "18f", 0.0126, 0.3225, 0.4212]], "relaxed_in": "r²SCAN", "starting_structure": "a calculated one, made by putting other elements into a structure from the Materials Project or the Crystallography Open Database and relaxing it with the learned potential PET-OMat"}, "values": {"sites": {"Au": {"isomer_shift_mm_per_s": null, "quadrupole_splitting_mm_per_s": -0.22, "Vzz_1e21_V_per_m2": -2.08, "asymmetry": 0, "Vzz_axis": "along c", "contact_hyperfine_field_T": null}}}, "ground_state": {"method": "r²SCAN", "program": "dft", "energy_above_hull_meV_per_atom": 51, "magnetic_order": "ferromagnetic"}, "notes_on_the_results": {"notes": ["The parameters are for atoms at rest. Velocities are for the γ ray of 77.3 keV. The splitting has the sign of eQVzz, for the ground level's tabulated quadrupole moment Q of +547 mb (Stone, IAEA, INDC(NDS)-0833, 2021).", "At Au the isomer shift comes out as −5.91 mm/s.", "At Au the calculation gives a contact hyperfine field of −150.1 T, counted as positive along the crystal's net spin moment.", "By Löwdin's projections in the DFT code, Au's d orbitals hold 8.99 electrons, and dxy + dx²−y² − (dxz + dyz)/2 − dz² is 0.00, with z along the axis of Vzz. These counts move charge from anions to cations, so they compare only between sites with like neighbours, and to about 0.03 electron. A positive imbalance makes Vzz more positive, but uneven p orbitals, which aren't counted, often outweigh it.", "The isomer shift is against a source in Pt, from the density at the nucleus by a straight line that is fitted to the measured shifts of 12 sites. It misses those by nearly a fifth of their range, so the shift isn't given as a value.", "The remaining notes are on the crystal's structure and ground state.", "Without a U, the gap in r²SCAN of a compound with moments on an open d shell can be several times too narrow."]}, "run_times": {"this_property": ["r²SCAN single point with electric field gradients (8 atoms, 8×8×8 k-mesh, spin-polarised): 42 s on 4 vCPUs (Intel Xeon).", "r²SCAN single point (8 atoms, 8×8×8 k-mesh, spin-polarised): 26 s on 4 vCPUs (AMD EPYC).", "Together these used 4.5 vCPU-minutes."]}}